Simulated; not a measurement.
{"formula": "Bi3O5", "space_group": "P-1", "property": "Bader charges", "method": {"name": "r²SCAN, with Bader's analysis of the density", "program": "our DFT code", "known_error": "In our tests on over 100 crystals, our DFT code's and VASP's mean charges of an element differed by 0.01 e in the median, and by about 0.3 e at most, in perchlorates, where our DFT code's match a calculation with all the electrons."}, "notes": ["Sites are numbered by element in the order of the structure's list, and are given only where an element's atoms differ by 0.05 e or more.", "A Bader charge is not an oxidation state: in a salt it's usually smaller, and in an alloy it also counts how the atoms share the space.", "Our own script averages the atoms' charges, and gives any maximum of the density on a bond between two like atoms of a non-metal or metalloid to those atoms.", "The values leave out spin–orbit coupling.", "The remaining notes are on the crystal's structure and ground state.", "The gap in r²SCAN is typically 20 to 30% too narrow, by our tests."], "values": {"mean_charges_e": {"Bi": 2.04, "O": -1.23}, "charges_of_unlike_sites_e": {"Bi1": 2.57, "Bi2": 2.0, "Bi3": 1.89, "Bi4": 1.95, "O1": -1.22, "O2": -1.25, "O3": -1.18, "O4": -1.23, "O5": -1.26}, "mean_basin_volumes_Å3": {"Bi": 19.2, "O": 15.3}}, "structure": {"cell": {"a": 5.748, "b": 6.689, "c": 8.087, "alpha": 69.87, "beta": 89.49, "gamma": 67.78}, "sites": [["Bi", "1a", 0, 0, 0], ["Bi", "1b", 0, 0, 0.5], ["Bi", "2i", 0.2915, 0.4031, 0.1604], ["Bi", "2i", 0.3288, 0.3581, 0.6457], ["O", "2i", 0.0712, 0.3017, 0.9735], ["O", "2i", 0.096, 0.3402, 0.3839], ["O", "2i", 0.1451, -0.0024, 0.768], ["O", "2i", 0.3573, 0.7228, 0.1444], ["O", "2i", 0.3922, 0.6845, 0.5502]], "relaxed_in": "r²SCAN", "starting_structure": "a calculated one from the Alexandria database"}, "ground_state": {"method": "r²SCAN", "program": "our DFT code", "energy_above_hull_meV_per_atom": 64, "magnetic_order": "none"}, "run_times": {"this_property": ["Our DFT code, r²SCAN single point with Bader charges (16 atoms, 160 k-points): 12 s on 16 vCPUs (AMD EPYC)."]}}